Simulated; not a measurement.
{"formula": "CuMn5O12", "space_group": "C2/m", "property": "magnetic ground state among collinear orders", "method": {"name": "r²SCAN+U+rVV10 (U = 1.7 eV on Mn)", "program": "dft", "known_error": "On oxides and halides with a U in our tests, it told rightly whether a magnet has a net moment or is an antiferromagnet in 158 of 184, missed measured ordered moments by 0.3 μB on average, and gave an order to 10 of 11 that really have none. Its competing phases and elements may have used one too. Put on one zero, their energies agreed within 0.13 meV per atom in nine of ten, but about one magnetic run in fifty ended in another state."}, "notes": ["The moments are spins alone, and a site's is that within a sphere whose radius is about 0.4 of its atom's shortest bond.", "A label such as Mn1 counts that element's sites, in the structure's order.", "r²SCAN binds monovalent Cu in oxides too weakly against divalent Cu and the metal, by about 0.1 eV for each Cu atom in our test against measurement. So it makes Cu₂O unstable against CuO and Cu, though the real one is stable."], "caution": "Some of these results are doubtful; see the notes after them.", "values": {"magnetic_order": "ferrimagnetic", "kind_of_order_is_decided_in_this_method": false, "net_moment_μB_per_formula_unit": 14.0, "magnetisation_T": 0.87, "site_moments_μB": {"Cu": -0.37, "Mn1": 2.7, "Mn2": 2.66, "Mn3": 2.7, "O1": -0.05, "O3": -0.05, "O4": -0.18}, "list_of_orders": [{"order": "the ground state's order (spins opposed in none of the Mn2–Mn2 pairs at 2.84 Å, all of the Cu–Mn2 pairs at 2.85 Å and none of the Mn2–Mn3 pairs at 4.68 Å)", "energy_meV_per_magnetic_atom": -21}, {"order": "spins opposed in none of the Mn2–Mn2 pairs at 2.84 Å, all of the Cu–Mn2 pairs at 2.85 Å and half of the Mn2–Mn3 pairs at 4.68 Å", "energy_meV_per_magnetic_atom": -20}, {"order": "spins opposed in none of the Mn2–Mn2 pairs at 2.84 Å, all of the Cu–Mn2 pairs at 2.85 Å and all of the Mn2–Mn3 pairs at 4.68 Å", "energy_meV_per_magnetic_atom": -19.4}, {"order": "spins opposed in all of the Mn2–Mn2 pairs at 2.84 Å, none of the Cu–Mn2 pairs at 2.85 Å and all of the Mn2–Mn3 pairs at 4.68 Å (0.5 μB on Cu)", "energy_meV_per_magnetic_atom": -17.2}, {"order": "parallel spins (0.5 μB on Cu)", "energy_meV_per_magnetic_atom": 0}]}, "structure": {"cell": {"a": 4.943, "b": 8.627, "c": 8.907, "beta": 80.06}, "sites": [["Cu", "2a", 0, 0, 0], ["Mn", "2d", 0, 0.5, 0.5], ["Mn", "4g", 0, 0.3314, 0], ["Mn", "4h", 0, 0.1666, 0.5], ["O", "4i", 0.1326, 0, 0.6076], ["O", "4i", 0.2916, 0, 0.1053], ["O", "8j", 0.1327, 0.3335, 0.6078], ["O", "8j", 0.2064, 0.1706, 0.8901]], "relaxed_in": "r²SCAN+U+rVV10 (U = 1.7 eV on Mn)", "starting_structure": "a calculated one from the Alexandria database"}, "ground_state": {"method": "r²SCAN+U+rVV10", "program": "dft", "energy_above_hull_meV_per_atom": 126}, "notes_on_the_results": {"notes": ["By their coarse meshes of k-points, the list's energies can be several meV off.", "The magnetic order is undecided, since the lowest states are too close to rank with confidence. One of them has opposed spins and no net moment, and the values are for another. Spins are parallel out to 2.84 Å, and opposed in all of the Cu–Mn2 pairs at 2.86 Å and in none of the Mn3–Mn3 pairs at 2.86 Å.", "This is the lowest state found from 64 collinear starts. The list's distances and energies, per Cu or Mn atom, are from rougher runs with fewer k-points, on the structure relaxed from parallel spins. With the two compared states relaxed and with the full k-points, this state lies 23 meV per Cu or Mn atom below parallel spins. The list leaves out further states, from −17.1 up.", "The electrons with a U may settle in several states, and this is the lowest that a search found in this cell.", "The crystal has moments on Cu, which has no U, and in our tests on such compounds the gap in r²SCAN+U+rVV10 was typically a third of HSE06's."]}}